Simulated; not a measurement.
{"formula": "Fe3Rh2Ir4", "space_group": "C2/m", "property": "electric field gradients and quadrupole couplings", "method": {"name": "r²SCAN", "program": "dft", "known_error": "These runs use the DFT code's usual PAW data, as the ground state did."}, "notes": ["The gradients are for atoms at rest. Vzz is the tensor's principal value of largest size. A coupling is the size of eQVzz/h, for the isotope's tabulated quadrupole moment Q (Stone, IAEA, INDC(NDS)-0833, 2021). A site's number counts its element's sites in the structure's order.", "Spin–orbit coupling is left out, which can move the gradients at and beside Ir. In our tests it moved some heavy elements' by next to nothing, and Bi's in Bi₂Se₃ by over half.", "The gradients are those of the magnetic state, whose order, uneven filling of the orbitals or slight distortion can give a site a gradient or an asymmetry that the structure's symmetry forbids. Where it makes a site's atoms differ, the largest is given. An NQR line leaves out the hyperfine field of that order, which would split it.", "The remaining notes are on the crystal's structure and ground state.", "r²SCAN puts the magnetic metals Cr, Fe and Co too low in energy beside many of their compounds, so one that has been made can seem unstable, most of all where that element is among its competing phases.", "r²SCAN can give a metal moments that are too large, or that the real one lacks, and can choose the wrong order."], "caution": "Some of these results are doubtful; see the notes after them.", "values": {"sites": {"Fe1": {"Vzz_1e21_V_per_m2": -2.1, "asymmetry": 0.29}, "Fe2": {"Vzz_1e21_V_per_m2": -1.19, "asymmetry": 0.53}, "Rh": {"Vzz_1e21_V_per_m2": -1.47, "asymmetry": 0.27}, "Ir1": {"Vzz_1e21_V_per_m2": 2.39, "asymmetry": 0.19, "Vzz_axis": "at 80° to its shortest bond (to Ir)", "isotope": "191Ir", "quadrupole_coupling_size_MHz": 47.1, "highest_NQR_line_MHz": 23.7}, "Ir2": {"Vzz_1e21_V_per_m2": 7.52, "asymmetry": 0.44, "Vzz_axis": "at 40° to its shortest bond (to Fe)", "isotope": "191Ir", "quadrupole_coupling_size_MHz": 148, "highest_NQR_line_MHz": 76.5}}}, "structure": {"cell": {"a": 8.472, "b": 3.795, "c": 8.002, "beta": 109.17}, "sites": [["Fe", "2a", 0, 0, 0], ["Fe", "4i", 0.3368, 0, 0.4404], ["Rh", "4i", 0.3314, 0, 0.7749], ["Ir", "4i", 0.0055, 0, 0.3378], ["Ir", "4i", 0.3353, 0, 0.112]], "relaxed_in": "r²SCAN", "starting_structure": "a calculated one from the Alexandria database"}, "ground_state": {"method": "r²SCAN", "program": "dft", "energy_above_hull_meV_per_atom": 70, "magnetic_order": "antiferromagnetic", "kind_of_order_is_decided_in_this_method": false}, "notes_on_the_results": {"notes": ["By Löwdin's projections in the DFT code, Ir1's d orbitals hold 8.00 electrons, and dxy + dx²−y² − (dxz + dyz)/2 − dz² is −0.04, with z along the axis of Vzz; Ir2's d orbitals hold 7.95 electrons, and dxy + dx²−y² − (dxz + dyz)/2 − dz² is −0.06, with z along the axis of Vzz. These counts move charge from anions to cations, so they compare only between sites with like neighbours, and to about 0.03 electron. A positive imbalance makes Vzz more positive, but uneven p orbitals, which aren't counted, often outweigh it.", "The gradient at Ir1 and Ir2 is less sure than the known error says.", "At Fe1, Fe2 and Rh, a coarser mesh of k-points may change the gradient by up to a quarter, or by 0.04 × 10²¹ V/m² where it is small."]}, "run_times": {"this_property": ["r²SCAN single point with electric field gradients (18 atoms, 784 k-points, spin-polarised): 3.8 min on 16 vCPUs (Intel Xeon).", "r²SCAN single point with electric field gradients on a coarser k-mesh as a check (18 atoms, 378 k-points, spin-polarised): 87 s on 16 vCPUs (Intel Xeon).", "r²SCAN single point (18 atoms, 378 k-points, spin-polarised): 65 s on 16 vCPUs (AMD EPYC).", "Together these used 1.7 vCPU-hours."]}}